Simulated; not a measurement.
{"title": "The residual resistivity of TaC (rock salt) with Si on sites of Ta, 5.8 for each 100 of all its sites, which is 12% of its Ta sites", "composition, at.%": {"Ta": 44.2, "C": 50.0, "Si": 5.8}, "the perfect crystal": "TaC (rock salt), Fm-3m (225)", "series": ["The residual resistivity of TaC (rock salt) with Si on sites of Ta", "The residual resistivity of TaC (rock salt) with defects, about 6 for each 100 of all the crystal's sites", "The residual resistivity of carbides with Si on sites of the other element, about 6 for each 100 of all the crystal's sites"], "method": "The Kubo–Greenwood formula, summed by our own script on the levels and velocities of plane-wave PAW DFT in VASP 6.6.1, in r²SCAN, PBEsol and LDA, all on structures that PBEsol relaxed at 520 eV on 2×2×2 k-points. Each method has one self-consistent run on each cell, on 8 other inequivalent k-points, at 400 eV, with a Gaussian smearing of 0.1 eV and the PBE PAW datasets C, Si and Ta. The runs have no spin, and no moments were tried. A periodic cell conducts perfectly by itself, so each one's conductivity, as a mean over directions, was summed with an added scattering rate η of 0.1 to 0.5 eV (a Lorentzian's half width), and fitted to 1/(ρ + aη) + cη. The result is the cells' mean ρ, and the extrapolation is our own. The atoms are at rest, so it leaves out phonons, as well as grain boundaries, surfaces, spin–orbit coupling and localisation beyond the cell.", "structures found by": "Three supercells of different shapes each had 104 Ta and 104 C sites. In each, 12 random Ta atoms were replaced by Si. Each cell was shaken and relaxed on the learned potential PET-MAD, and PBEsol then relaxed its atoms and its cell. The disorder is frozen in, and wasn't annealed. We didn't calculate whether the crystal would hold so much, or would hold it in this form, so a real film may instead have other defects, clusters or a second phase.", "our tests": "We compared about 680 of our results with about 3 defects for each 100 sites, in PBEsol, with the dilute limit by another method and program, which they needn't match exactly. In hosts with ample carriers, about 530 defects with no spin gave a median of 0.99 times that limit, with four fifths between 0.78 and 1.22 times, and all between 0.3 and 2.5. Another 70 weak scatterers, whose limit is under 5 µΩ·cm, gave 0.8 to 2.3 times, and 34 that were run with spin 0.2 to 1.9. In semimetals and other hosts with few carriers, 46 gave 0.1 to 3.3 times. That leaves out the cases that we call unresolved and ten whose guests lay in another place, and no larger amount was compared. The functionals share these errors, so their spread is no bound on them.", "lab check": "This method narrowly passed its lab check on crystals. r²SCAN (or PBEsol, for three with moments) was off by a factor of 1.32 on average, where our limit for passing is 1.35, against the measured residual resistivities of 21 crystals with 2 to 26% of vacancies or solutes. It gave 0.6 to 1.3 times the measured value, but 3.5 times for one nitride whose perfect crystal is unstable. It put in the right order all ten pairs that differ only in amount, and whose measured values differ by over 20%. None had interstitials or exchanged atoms, and none was of NiAl, TiN, Ru, Mo, Rh or Ir.", "results": {"r²SCAN": {"the residual resistivity, in µΩ·cm": 53.7, "the same from each cell alone, µΩ·cm": [50.5, 59.0, 51.5], "the same from η of 0.2 to 0.6 eV, µΩ·cm": 56.7, "the same for the perfect crystal, which should give zero, µΩ·cm": 0.1, "states at the Fermi level, per eV and atom": 0.27, "the perfect crystal's states there": 0.31}, "PBEsol": {"the residual resistivity, in µΩ·cm": 53.2, "the same from each cell alone, µΩ·cm": [52.4, 58.3, 48.8], "the same from η of 0.2 to 0.6 eV, µΩ·cm": 56.7, "the same for the perfect crystal, which should give zero, µΩ·cm": 0.1, "states at the Fermi level, per eV and atom": 0.28, "the perfect crystal's states there": 0.32}, "LDA": {"the residual resistivity, in µΩ·cm": 54.0, "the same from each cell alone, µΩ·cm": [53.4, 58.9, 49.6], "the same from η of 0.2 to 0.6 eV, µΩ·cm": 57.5, "the same for the perfect crystal, which should give zero, µΩ·cm": 0.1, "states at the Fermi level, per eV and atom": 0.28, "the perfect crystal's states there": 0.32}}, "the methods' range, as % of their mean": 1, "the resistivity over the number of defects for each 100 of all the sites, µΩ·cm": {"r²SCAN": 9.3, "PBEsol": 9.2, "LDA": 9.4}, "each element's rough share of the states at the Fermi level within the atoms' spheres, in r²SCAN, %": {"Ta": 80, "C": 16, "Si": 3}, "the relaxed cells, in PBEsol": {"density, g/cm³": 13.5, "the perfect crystal's density, g/cm³": 14.6, "swelling over the perfect crystal with as many sites, % by volume (unsure by 0.5 points or more)": -1.9, "the largest principal strain of any cell against the perfect crystal, at equal volumes, % (unsure by up to 2 points)": 0.2, "rms move of the atoms from their sites, Å": 0.07, "shortest and typical distance from an atom of the first element to the nearest of the second, Å": {"Si–Si": [2.92, 2.99], "Si–Ta": [2.98, 3.09], "Si–C": [1.95, 2.04], "Ta–Ta": [3.05, 3.09], "Ta–C": [2.14, 2.19], "C–C": [2.8, 3.0]}}, "the first cell": {"vectors, Å": [[6.63, -8.842, 6.619], [-11.036, -6.623, -0.003], [4.415, -6.629, -11.023]], "atoms, Å": [["C", -2.2, -17.68, -4.4], ["C", -2.21, -8.83, -8.92], ["C", 6.75, -15.48, -2.2], ["C", 8.84, -13.36, -2.19], ["C", 0.01, -17.67, -2.2], ["C", 2.21, -11.05, -6.62], ["C", 4.41, -8.84, -6.61], ["C", -4.41, -13.25, -6.63], ["C", 0.01, -15.47, -4.41], ["C", 2.22, -13.26, -4.39], ["C", 4.42, -11.05, -4.4], ["C", -4.42, -15.47, -4.41], ["C", 2.22, -15.47, -2.21], ["C", 4.4, -13.26, -2.2], ["C", 6.63, -11.05, -2.2], ["C", -2.2, -15.33, -2.2], ["C", -4.41, -8.83, -6.43], ["C", 4.42, -15.49, 0.01], ["C", 6.63, -13.26, 0.02], ["C", -2.2, -17.66, 0.0], ["C", -2.2, -11.04, -6.6], ["C", -0.01, -8.84, -6.47], ["C", 2.21, -6.62, -6.74], ["C", -6.62, -11.03, -6.61], ["C", -2.21, -13.25, -4.25], ["C", -0.01, -10.94, -4.4], ["C", 2.06, -8.83, -4.39], ["C", 4.4, -6.64, -4.39], ["C", -4.42, -10.95, -4.4], ["C", -0.11, -13.26, -2.2], ["C", 2.21, -11.05, -2.18], ["C", 4.4, -8.84, -2.19], ["C", -4.3, -13.25, -2.21], ["C", 0.0, -15.47, 0.01], ["C", 2.22, -13.25, 0.17], ["C", 4.42, -11.04, 0.01], ["C", -4.41, -15.46, 0.0], ["C", -4.42, -6.59, -4.41], ["C", 4.28, -13.27, 2.23], ["C", 6.64, -11.05, 2.21], ["C", -2.21, -15.46, 2.21], ["C", -2.28, -8.84, -4.28], ["C", 0.0, -6.75, -4.4], ["C", 2.2, -4.41, -4.4], ["C", -6.49, -8.83, -4.3], ["C", -2.2, -11.05, -2.13], ["C", -0.11, -8.84, -2.33], ["C", 2.21, -6.64, -2.2], ["C", -6.63, -10.93, -2.2], ["C", -2.21, -13.13, -0.12], ["C", -0.09, -11.04, 0.0], ["C", 2.22, -8.85, 0.18], ["C", 4.41, -6.62, 0.0], ["C", -4.31, -11.03, -0.01], ["C", 0.13, -13.24, 2.21], ["C", 2.21, -10.98, 2.21], ["C", 4.31, -8.84, 2.29], ["C", -4.4, -13.26, 2.2], ["C", -6.62, -6.73, -2.21], ["C", 2.22, -13.26, 4.27], ["C", 4.43, -10.94, 4.42], ["C", 6.46, -8.84, 4.41], ["C", -4.44, -8.83, -2.31], ["C", -2.21, -6.74, -2.21], ["C", 0.01, -4.41, -2.21], ["C", -8.69, -8.83, -2.22], ["C", -2.19, -8.96, -0.16], ["C", 0.0, -6.64, 0.0], ["C", 2.21, -4.42, 0.13], ["C", -6.62, -8.84, -0.14], ["C", -2.19, -11.04, 2.04], ["C", 0.15, -8.85, 2.2], ["C", 2.21, -6.54, 2.21], ["C", -6.73, -11.02, 2.2], ["C", -2.19, -13.26, 4.39], ["C", 0.01, -11.04, 4.52], ["C", 2.32, -8.84, 4.3], ["C", 4.42, -6.76, 4.4], ["C", 0.01, -17.67, -6.62], ["C", -6.61, -4.28, -0.01], ["C", 6.52, -17.68, -4.4], ["C", 8.84, -15.48, -4.32], ["C", 0.01, -19.88, -4.41], ["C", -4.42, -6.64, -0.01], ["C", -2.21, -4.42, 0.01], ["C", 0.0, -2.21, 0.0], ["C", -8.82, -6.63, 0.0], ["C", -4.39, -8.84, 2.17], ["C", -2.2, -6.63, 2.2], ["C", 0.12, -4.41, 2.2], ["C", -4.41, -15.57, -8.82], ["C", 2.23, -15.48, -6.63], ["C", 4.42, -13.27, -6.61], ["C", 6.63, -11.04, -6.74], ["C", -2.2, -15.46, -6.62], ["C", 2.34, -17.68, -4.41], ["C", 4.44, -15.6, -4.4], ["C", 6.63, -13.27, -4.41], ["C", -2.21, -13.26, -8.82], ["C", 0.01, -11.04, -8.83], ["C", 2.2, -8.73, -8.82], ["C", 4.29, -6.63, -8.82], ["C", -4.41, -11.05, -8.82], ["C", 0.01, -13.26, -6.61], ["Si", 4.42, -17.68, -4.41], ["Si", 2.21, -6.62, -8.84], ["Si", 0.0, -8.84, -4.36], ["Si", -2.19, -13.18, -2.15], ["Si", 2.22, -13.39, 2.21], ["Si", -4.4, -8.85, -4.31], ["Si", -2.15, -8.91, -2.25], ["Si", -2.2, -11.03, -0.11], ["Si", 2.27, -8.97, 2.26], ["Si", 4.38, -8.82, 4.28], ["Si", -6.56, -8.81, -2.27], ["Si", 2.19, -4.44, 2.19], ["Ta", 6.62, -13.24, -6.61], ["Ta", 2.23, -19.9, -4.43], ["Ta", 6.63, -15.46, -4.4], ["Ta", 8.82, -13.26, -4.41], ["Ta", 0.01, -13.25, -8.82], ["Ta", 2.22, -11.06, -8.84], ["Ta", 4.41, -8.84, -8.81], ["Ta", -2.18, -17.67, -6.6], ["Ta", 0.02, -15.47, -6.64], ["Ta", 2.22, -13.26, -6.61], ["Ta", 4.42, -11.07, -6.59], ["Ta", -0.01, -17.67, -4.41], ["Ta", 2.23, -15.46, -4.41], ["Ta", 4.42, -13.25, -4.4], ["Ta", 6.64, -11.07, -4.41], ["Ta", 0.01, -19.88, -2.2], ["Ta", 2.21, -17.68, -2.18], ["Ta", 4.41, -15.47, -2.19], ["Ta", 6.62, -13.27, -2.19], ["Ta", -4.42, -13.24, -8.82], ["Ta", -2.21, -11.04, -8.8], ["Ta", 0.0, -8.84, -8.82], ["Ta", -4.41, -15.45, -6.62], ["Ta", -2.21, -13.24, -6.62], ["Ta", 0.0, -11.05, -6.61], ["Ta", 2.19, -8.84, -6.62], ["Ta", 4.43, -6.62, -6.59], ["Ta", -2.2, -15.47, -4.41], ["Ta", 0.01, -13.27, -4.42], ["Ta", 2.2, -11.05, -4.39], ["Ta", 4.41, -8.83, -4.39], ["Ta", -2.19, -17.68, -2.2], ["Ta", 0.01, -15.46, -2.19], ["Ta", 2.21, -13.25, -2.19], ["Ta", 4.4, -11.05, -2.2], ["Ta", 0.01, -17.67, -0.01], ["Ta", 2.21, -15.47, 0.0], ["Ta", 4.42, -13.28, 0.0], ["Ta", 6.64, -11.05, 0.01], ["Ta", -4.4, -11.04, -6.6], ["Ta", -2.21, -8.84, -6.61], ["Ta", -0.01, -6.63, -6.61], ["Ta", 2.19, -4.4, -6.6], ["Ta", -4.42, -13.26, -4.43], ["Ta", -2.21, -11.07, -4.43], ["Ta", 2.21, -6.62, -4.38], ["Ta", -4.42, -15.44, -2.2], ["Ta", 0.05, -11.07, -2.19], ["Ta", 2.21, -8.84, -2.17], ["Ta", 4.41, -6.63, -2.19], ["Ta", -2.2, -15.48, 0.0], ["Ta", 0.02, -13.25, 0.02], ["Ta", 2.21, -11.04, 0.01], ["Ta", 4.42, -8.82, -0.01], ["Ta", -2.22, -17.67, 2.2], ["Ta", -0.03, -15.43, 2.21], ["Ta", 4.44, -11.1, 2.22], ["Ta", -6.62, -11.08, -4.4], ["Ta", -2.19, -6.59, -4.42], ["Ta", -0.01, -4.41, -4.39], ["Ta", -4.46, -11.08, -2.2], ["Ta", -0.01, -6.6, -2.2], ["Ta", 2.21, -4.43, -2.2], ["Ta", -4.43, -13.24, 0.01], ["Ta", 0.02, -8.84, 0.02], ["Ta", 2.22, -6.65, 0.0], ["Ta", -4.38, -15.46, 2.2], ["Ta", -2.19, -13.25, 2.21], ["Ta", 0.0, -11.05, 2.19], ["Ta", 4.43, -6.58, 2.18], ["Ta", -2.2, -15.46, 4.42], ["Ta", 0.0, -13.25, 4.4], ["Ta", 2.22, -11.09, 4.42], ["Ta", -4.4, -6.59, -2.19], ["Ta", -2.19, -4.42, -2.17], ["Ta", -0.01, -2.22, -2.21], ["Ta", -6.62, -11.05, -0.01], ["Ta", -4.42, -8.83, -0.01], ["Ta", -2.21, -6.62, -0.01], ["Ta", -0.02, -4.43, -0.03], ["Ta", -4.38, -11.05, 2.18], ["Ta", -2.19, -8.83, 2.2], ["Ta", 0.01, -6.64, 2.21], ["Ta", -4.39, -13.25, 4.4], ["Ta", -2.21, -11.06, 4.39], ["Ta", 0.02, -8.84, 4.4], ["Ta", -8.82, -8.82, -0.01], ["Ta", -6.62, -6.64, -0.01], ["Ta", -4.4, -4.44, -0.01], ["Ta", -2.21, -2.22, 0.0], ["Ta", -4.39, -15.46, 6.6], ["Ta", -6.6, -8.84, 2.2]]}, "run_times": ["relaxations with the learned potential PET-MAD, and not DFT, 4 runs (208 atoms): 36 to 97 s each on 4 vCPUs (AMD EPYC, Intel Xeon).", "PBEsol relaxation, in VASP, 6 runs (208 atoms): 468 to 4,080 s each on 32 vCPUs (AMD EPYC, Intel Xeon).", "r²SCAN single point with optical matrix elements, in VASP, 6 runs (208 atoms): 1,004 to 1,647 s each on 32 vCPUs (AMD EPYC, Intel Xeon).", "PBEsol single point with optical matrix elements, in VASP, 6 runs (208 atoms): 789 to 1,128 s each on 32 vCPUs (AMD EPYC).", "LDA single point with optical matrix elements, in VASP, 6 runs (208 atoms): 537 to 1,183 s each on 32 vCPUs (AMD EPYC, Intel Xeon)."]}